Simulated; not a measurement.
{"formula": "Mg3CdTe4", "space_group": "P-4m2", "property": "point defect", "of": {"defect": "interstitial H"}, "method": {"name": "HSE06 supercell at one k-point, with the atoms held where r²SCAN+rVV10 left them after a search in PBEsol, and corrected for its size", "program": "VASP 6.6.1, with our DFT code for the band gap and the permittivities, and pydefect 0.10.1 for the correction", "known_error": "Hydrogen's levels were 0.09 eV from measured ones on average in eight semiconductors."}, "notes": ["Charges from +1 to −1 were calculated, in a supercell of 48 atoms whose images lie 10.2 Å apart. There, at one mean-value k-point, away from Γ, VASP relaxed twelve defect structures with PBEsol, and then, with r²SCAN+rVV10, the best at each charge that the defect held. A relaxation stops, often at its first step in the second functional, once it is predicted to gain under 4 meV more in the first or 8 meV in the second, and that gain is counted. One that runs out of steps may have up to 50 meV left. The size correction (after Kumagai and Oba) uses a static permittivity of 7.8 to 7.9 by axis.", "Only its likeliest places were calculated, so a lower one may have been missed. Only the nearest neighbours are listed, so longer bonds may be left out.", "The remaining notes are on the crystal's structure and ground state.", "The gap in r²SCAN+rVV10 is typically 20 to 30% too narrow, by our tests.", "With spin–orbit coupling a gap in r²SCAN+rVV10 is usually too narrow, so it needn't be nearer the real one than the gap without."], "caution": "Some of these results are doubtful; see the notes after them.", "values": {"host_band_gap_eV": 2.77, "stable_charges": [1, -1], "transition_levels": [{"charges": "+1/-1", "above_valence_band_eV": 1.39, "below_conduction_band_eV": 1.38}]}, "structure": {"cell": {"a": 4.571, "c": 12.894}, "sites": [["Mg", "1a", 0, 0, 0], ["Mg", "2f", 0.5, 0.5, 0.2484], ["Cd", "1d", 0, 0, 0.5], ["Te", "2g", 0, 0.5, 0.1243], ["Te", "2g", 0, 0.5, 0.6285]], "relaxed_in": "r²SCAN+rVV10", "starting_structure": "a calculated one, made by putting other elements into a structure from the Materials Project or the Crystallography Open Database and relaxing it with the learned potential PET-OMat"}, "ground_state": {"method": "r²SCAN+rVV10", "program": "our DFT code", "energy_above_hull_meV_per_atom": 2, "magnetic_order": "none"}, "notes_on_the_results": {"notes": ["VASP then ran HSE06 on four of the defect's structures and on the perfect cell, with the atoms held. Those are the states that were stable in r²SCAN or might become so, and the hybrid hasn't tested any other charge. The valence-band top is the perfect cell's highest level, moved by r²SCAN's step from its k-point to the true top, and the gap of 2.8 eV is HSE06's by our DFT code. These values leave out spin–orbit coupling, which narrows the ground state's gap by 0.25 eV.", "As the Fermi level rises through the gap, the defect's charge goes from +1 to −1. (+1/−1) lies 1.39 eV above the valence-band top and 1.38 eV below the conduction-band bottom. It takes more than one electron at once (negative U), and there the charge 0 lies 0.73 eV higher.", "Counting from the valence-band top, the study from r²SCAN+rVV10's energies, in the same gap, has (+1/−1) at 1.29 eV.", "At a charge of +1, it has 1 Te at 1.69 Å. At a charge of −1, it has 4 Mg at 2.07 to 2.37 Å.", "HSE06 often makes so wide a gap too narrow, by a few tenths of an eV or, in the widest, by over 2 eV, so levels may lie further from one edge or both than is given, and one just inside the true gap may be missed."]}, "run_times": {"this_property": ["Our DFT code, r²SCAN single point, 2 runs (8 atoms): 7 s (32 k-points) and 13 s (128 k-points) on 4 vCPUs (Intel Xeon).", "Our DFT code, r²SCAN single point with band energies, 3 runs (8 atoms): from 9 s (32 k-points, bands at 3 k-points) to 15 s (147 k-points, bands at 4 k-points) on 4 vCPUs, summing to 38 s.", "Our DFT code, HSE06 single point with band energies (8 atoms, 36 k-points, bands at 2 k-points): 54 s on 16 vCPUs (AMD EPYC).", "Our DFT code, r²SCAN DFPT Γ-point phonons, permittivity and Born charges with their ground state (8 atoms, 72 k-points, further k-points of its own for the field's response): 49 s on 16 vCPUs (AMD EPYC).", "pydefect, finite-size charge corrections, 20 runs: 2 to 4 s each on 4 vCPUs, summing to 44 s.", "Its runs, timed or not, include those on the perfect crystal, and the semilocal search for the defect's structures."]}}